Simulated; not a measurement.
{"formula": "Al5O3N3", "space_group": "Pmm2", "property": "second-order optical susceptibility", "method": {"name": "r²SCAN perturbation theory to third order, for the electrons at low frequency with the ions held", "program": "The DFT code for the response for the crystal's structure, with our own scripts for the figures over directions", "known_error": "In our tests on 17 crystals with gaps over 1.5 eV in r²SCAN, a main entry was typically 15% from the one measured with infrared light and at worst 3 times it, in NaNO₂, and small entries were far rougher."}, "notes": ["The response has local fields but no excitons, and keeps r²SCAN's own gap, which is about 4.2 eV on its k-mesh, though a mesh can miss the band edges.", "d is half of χ⁽²⁾, in Voigt's notation with x, y and z along a, b and c. Symmetry, and Kleinman's at low frequency, gives the entries that aren't listed, and all change sign in the inverted crystal.", "A powder's d is Kurtz and Perry's root mean square over orientations, which ignores phase matching. The largest d is a size, without its sign.", "Miller's ratio is the powder's d over the cube of the mean linear susceptibility.", "The remaining notes are on the crystal's structure and ground state.", "The gap in r²SCAN is typically 20 to 30% too narrow, by our tests."], "structure": {"cell": {"a": 3.059, "b": 9.286, "c": 4.369}, "sites": [["Al", "1a", 0, 0, 0], ["Al", "2g", 0, 0.3354, 0.0098], ["Al", "2h", 0.5, 0.1653, 0.5042], ["O", "1b", 0, 0.5, 0.8452], ["O", "2h", 0.5, 0.3075, 0.2291], ["N", "1c", 0.5, 0, 0.2529], ["N", "2g", 0, 0.1696, 0.7497]], "relaxed_in": "r²SCAN", "starting_structure": "a calculated one from the Alexandria database"}, "values": {"powder_d_pm_per_V": 0.31, "largest_d_with_pump_and_harmonic_polarised_alike_pm_per_V": 0.7, "light_polarised_for_that_d": "along c", "d_pm_per_V": {"d33": 0.7, "d31": -0.17, "d32": 0.09}, "refractive_indices_for_light_polarised": {"along a": 1.865, "along b": 1.807, "along c": 1.846}, "miller_ratio_pm_per_V": 0.023}, "ground_state": {"method": "r²SCAN", "program": "dft", "energy_above_hull_meV_per_atom": 117, "magnetic_order": "none"}, "notes_on_the_results": {"notes": ["The structure was relaxed with older ones."]}, "run_times": {"this_property": ["r²SCAN DFPT Raman tensors and χ⁽²⁾ with their ground state (11 atoms, 40 k-points, further k-points of its own for the field's response): 1.8 min on 16 vCPUs (Intel Xeon)."]}}